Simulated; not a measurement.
{"material": "amorphous SiO₂/largely crystalline HfO₂ with an oxide layer of 50% Ba and 50% Sc", "family": "dipole layers between amorphous silica and largely crystalline hafnia", "design": {"dopant": "Sc", "codopant": "Ba", "share": 50}, "added_cations_1e14_per_cm2": {"Ba": 3.63, "Sc": 3.63}, "method": "Learned potentials made this structure. NEP89 quenched the two films, and PET-MAD relaxed them, and then, with every mass set to 25 u, melted the middle of the stack at 5000 K, held it at 3200 K for 4.5 ps, cooled it to 1400 K in 9 ps and then to 100 K, and relaxed it. r²SCAN at 500 eV (PAW, Γ point, dipole correction) then relaxed it for up to 12 steps, towards 0.12 eV/Å. Atoms tagged 0 stayed where the potentials put them, and those tagged 2 moved as one body. The undoped stacks' and crystalline oxides' values were calculated beforehand in the DFT code, with the same PAW files. A threshold shift is the vacuum step of a blank, which is the same stack with a layer of HfO₂, less this stack's.", "check_against_measurements": "This method missed its check: for six elements, differences between mean shifts were 0.32 V off, where 0.25 was allowed and predicting no change gives 0.44. That supports a large change's direction, and not its size. The other quantities are unchecked. No measured shift was compared for Ba. Measured with Sc alone, in other stacks: −0.05 V for a whole film of its oxide, with fixed charge taken out (Adachi et al., ECS Transactions 11(4), 157, 2007).", "limits": "There is no silicon channel, gate metal or fixed charge, and the layer was put at the interface by hand. The potentials have no explicit long-range electrostatics. PET-MAD's energies favour large dipoles more than r²SCAN's do, so it probably exaggerates differences between layers. The slab's free faces can set its gap. The melt's height is fixed by an assumed volume for each oxide, which the added thickness mostly repeats.", "note": "This is one small glass. Its step scatters from glass to glass by 0.6 to 1.2 V, depending on the layer, so only the mean of many is a prediction. A state's shares are as the DFT code divides it among the atoms, and another division would give other shares.", "zero_of_the_shifts": "The blank only adds HfO₂ to HfO₂, which should shift nothing, yet its vacuum step lies 0.26 ± 0.05 V from that of the stack with no layer, for an unknown cause. So the zero of these shifts is unsure by about that much, and those from the blank were mostly more negative than the measured ones.", "threshold_shift_of_all_cells_V": {"mean": -0.88, "standard_error": 0.081, "cells": 128, "mean_from_the_stack_with_no_layer": -0.615}, "r2SCAN": {"vacuum_step_hafnia_less_silica_eV": -0.286, "slab_gap_eV": 4.055, "highest_filled_state_shares": {"Si": 0.0, "O": 0.95, "Hf": 0.04, "Ba": 0.0, "Sc": 0.0}, "lowest_empty_state_shares": {"Si": 0.19, "O": 0.62, "Hf": 0.11, "Ba": 0.04, "Sc": 0.04}, "threshold_shift_V": -1.631, "largest_force_left_eV_per_angstrom": 0.052, "dopants": {"Ba": {"effective_coordination_number": 5.71, "oxygen_bond_angstrom": 2.754, "share_of_its_oxygens_on_Si": 0.35, "share_of_its_oxygens_on_Hf": 0.75}, "Sc": {"effective_coordination_number": 4.93, "oxygen_bond_angstrom": 2.07, "share_of_its_oxygens_on_Si": 0.3, "share_of_its_oxygens_on_Hf": 0.7}}, "Si_O_Si_bridges": 43, "oxygens_on_one_Si": 10, "O_O_bonds": 0}, "structure_from_the_learned_potentials": {"cell_angstrom": [10.5, 10.5, 29.0], "elements": "Si Si O O Si O Si O O O O O Si O O O Si O O O O Si O O Si O O O O O Si O O O O O O Si O O Si O O O Si O O O O O O Si O Si O O O Si O Si Si O Si Si Si Si Si O Si O Si O O O O Hf O Hf O O Hf O O Hf Hf Hf O Hf Hf O Hf O O O O O O O O Hf Hf O O O Hf Hf O Hf O O O O O Hf O O Hf Hf O O O Hf O O O O O Hf O O O Hf Hf O O O O Hf Hf Hf O O O O O O Ba O Sc Sc O Sc Ba O O O O Sc O O Ba Ba", "tags": "111011001010100101001111001110011000111011100111001000000111101000000110222122221111121121111222212122212212221121122211112111211122212211212121111111111111111111", "positions_angstrom": [[9.604, 6.508, 12.088], [0.919, 4.453, 11.381], [9.401, 7.857, 9.833], [8.092, 8.083, 7.674], [0.233, 2.842, 8.968], [8.134, 6.806, 15.39], [3.524, 4.917, 7.7], [3.116, 3.634, 6.755], [1.017, 9.526, 10.081], [4.098, 6.416, 5.208], [4.663, 3.468, 11.57], [0.769, 2.7, 5.779], [3.897, 9.756, 12.357], [2.774, 8.664, 6.178], [2.64, 6.227, 7.341], [7.721, 1.396, 9.502], [5.498, 5.743, 5.84], [0.664, 4.15, 9.817], [1.29, 6.825, 5.252], [4.812, 10.078, 5.772], [2.977, 7.896, 10.217], [3.896, 4.437, 12.628], [0.528, 6.069, 11.394], [3.424, 10.382, 10.902], [6.309, 0.128, 5.966], [5.06, 5.32, 7.347], [6.811, 7.087, 13.11], [4.405, 6.095, 12.375], [3.747, 4.4, 9.249], [6.863, 2.955, 7.409], [2.055, 2.389, 6.735], [5.223, 2.146, 9.248], [4.468, 0.29, 13.414], [10.346, 6.828, 7.593], [1.585, 2.335, 8.293], [8.13, 5.674, 8.687], [2.77, 8.779, 13.009], [8.799, 1.323, 10.667], [8.188, 2.136, 11.927], [6.619, 6.899, 5.784], [10.11, 9.024, 10.731], [9.913, 8.127, 12.161], [6.285, 6.779, 10.533], [3.594, 10.123, 8.207], [2.75, 7.057, 5.947], [8.45, 5.601, 11.284], [6.455, 4.242, 9.996], [9.078, 10.255, 11.072], [6.418, 1.572, 5.207], [9.166, 7.465, 5.352], [9.496, 5.725, 13.489], [3.431, 10.082, 6.601], [10.021, 4.987, 5.842], [7.791, 7.989, 6.067], [2.642, 0.963, 6.237], [6.151, 4.342, 5.233], [6.517, 0.387, 7.551], [5.643, 7.16, 11.983], [5.19, 8.709, 11.994], [2.776, 9.42, 9.741], [4.96, 3.568, 9.979], [9.66, 3.036, 7.762], [7.297, 5.582, 10.095], [9.029, 7.041, 8.513], [10.364, 6.546, 5.982], [6.956, 3.012, 5.776], [6.589, 1.735, 8.437], [8.534, 3.008, 5.38], [9.867, 3.431, 6.187], [10.201, 1.819, 10.077], [6.846, 6.24, 14.557], [7.341, 9.453, 5.514], [6.091, 7.394, 23.787], [8.483, 9.143, 21.78], [3.283, 0.394, 23.734], [8.67, 3.665, 13.228], [5.762, 2.144, 21.976], [9.9, 0.39, 22.265], [6.09, 0.394, 23.787], [3.234, 9.145, 21.778], [8.748, 8.365, 16.457], [7.129, 8.831, 17.768], [0.318, 0.752, 16.478], [3.227, 2.03, 19.58], [0.159, 3.959, 18.112], [7.234, 9.143, 23.364], [1.536, 5.332, 18.595], [8.274, 2.216, 19.72], [4.649, 7.394, 22.26], [7.108, 4.664, 14.128], [3.078, 9.15, 19.604], [4.318, 1.818, 17.879], [4.511, 9.136, 17.985], [5.762, 5.643, 21.975], [3.233, 2.145, 21.778], [0.841, 0.391, 23.79], [3.233, 5.647, 21.778], [1.716, 9.157, 18.062], [8.531, 3.895, 23.739], [8.124, 5.578, 19.607], [1.986, 5.641, 23.365], [6.09, 3.895, 23.789], [0.511, 9.142, 21.977], [4.489, 7.446, 20.13], [7.236, 5.643, 23.366], [1.986, 2.142, 23.365], [1.995, 0.375, 19.883], [7.235, 2.143, 23.366], [0.841, 3.892, 23.793], [3.281, 3.894, 23.733], [6.863, 5.843, 18.023], [7.107, 3.761, 19.575], [8.483, 2.145, 21.781], [5.731, 7.384, 18.447], [6.823, 1.21, 16.75], [3.283, 7.394, 23.736], [9.898, 7.392, 22.265], [4.65, 3.895, 22.261], [9.504, 5.684, 18.168], [9.689, 3.846, 20.101], [4.134, 6.172, 17.91], [3.165, 5.784, 19.622], [0.511, 5.642, 21.978], [9.27, 2.29, 17.974], [0.471, 4.201, 16.113], [9.639, 7.46, 20.137], [0.51, 2.142, 21.98], [5.697, 0.336, 18.124], [3.96, 3.901, 20.033], [1.974, 7.457, 19.93], [0.842, 7.392, 23.79], [1.987, 9.14, 23.364], [9.898, 3.891, 22.266], [9.633, 9.191, 18.171], [8.532, 7.394, 23.74], [8.532, 0.392, 23.738], [7.109, 7.444, 19.977], [8.294, 9.118, 19.696], [4.65, 0.395, 22.262], [0.546, 0.319, 18.419], [5.761, 9.145, 21.974], [9.687, 0.404, 20.093], [8.483, 5.646, 21.78], [8.532, 9.875, 15.31], [7.161, 0.44, 19.521], [4.507, 0.377, 20.066], [6.982, 0.027, 13.395], [8.811, 2.386, 14.613], [0.466, 7.304, 18.586], [0.191, 5.95, 15.15], [5.508, 6.502, 15.388], [2.351, 7.043, 12.176], [2.057, 2.289, 15.285], [1.723, 6.475, 14.029], [0.133, 7.483, 16.41], [3.805, 3.919, 14.098], [1.535, 2.409, 18.445], [8.836, 1.234, 16.203], [0.081, 3.569, 12.407], [2.45, 4.665, 11.852], [5.654, 4.026, 16.783], [3.209, 7.821, 15.716]]}, "structure_after_r2SCAN": {"cell_angstrom": [10.5, 10.5, 29.0], "elements": "Si Si O O Si O Si O O O O O Si O O O Si O O O O Si O O Si O O O O O Si O O O O O O Si O O Si O O O Si O O O O O O Si O Si O O O Si O Si Si O Si Si Si Si Si O Si O Si O O O O Hf O Hf O O Hf O O Hf Hf Hf O Hf Hf O Hf O O O O O O O O Hf Hf O O O Hf Hf O Hf O O O O O Hf O O Hf Hf O O O Hf O O O O O Hf O O O Hf Hf O O O O Hf Hf Hf O O O O O O Ba O Sc Sc O Sc Ba O O O O Sc O O Ba Ba", "tags": "111011001010100101001111001110011000111011100111001000000111101000000110222122221111121121111222212122212212221121122211112111211122212211212121111111111111111111", "positions_angstrom": [[9.76, 6.609, 11.934], [1.058, 4.56, 11.236], [9.423, 7.891, 9.811], [8.092, 8.083, 7.674], [0.251, 2.887, 8.956], [8.626, 7.112, 15.05], [3.524, 4.917, 7.7], [3.116, 3.634, 6.755], [1.055, 9.595, 9.933], [4.098, 6.416, 5.208], [4.711, 3.541, 11.565], [0.769, 2.7, 5.779], [3.919, 9.912, 12.256], [2.774, 8.664, 6.178], [2.64, 6.227, 7.341], [7.731, 1.436, 9.501], [5.498, 5.743, 5.84], [0.776, 4.231, 9.675], [1.29, 6.825, 5.252], [4.812, 10.078, 5.772], [3.057, 7.994, 10.109], [4.03, 4.644, 12.559], [0.641, 6.166, 11.17], [3.419, 10.516, 10.81], [6.309, 0.128, 5.966], [5.06, 5.32, 7.347], [6.977, 7.386, 12.963], [4.554, 6.274, 12.263], [3.764, 4.415, 9.241], [6.863, 2.955, 7.409], [2.055, 2.389, 6.735], [5.244, 2.177, 9.258], [4.407, 0.468, 13.344], [10.346, 6.828, 7.593], [1.585, 2.335, 8.293], [8.13, 5.674, 8.687], [2.824, 8.898, 12.864], [8.814, 1.376, 10.669], [8.235, 2.187, 11.939], [6.619, 6.899, 5.784], [10.176, 9.1, 10.647], [10.127, 8.212, 12.07], [6.374, 6.933, 10.443], [3.594, 10.123, 8.207], [2.75, 7.057, 5.947], [8.514, 5.69, 11.237], [6.46, 4.327, 10.012], [9.131, 10.302, 11.0], [6.418, 1.572, 5.207], [9.166, 7.465, 5.352], [9.749, 5.798, 13.308], [3.431, 10.082, 6.601], [10.021, 4.987, 5.842], [7.791, 7.989, 6.067], [2.642, 0.963, 6.237], [6.151, 4.342, 5.233], [6.517, 0.387, 7.551], [5.76, 7.379, 11.889], [5.248, 8.909, 11.903], [2.805, 9.508, 9.668], [4.99, 3.608, 9.976], [9.66, 3.036, 7.762], [7.313, 5.659, 10.092], [9.029, 7.041, 8.513], [10.364, 6.546, 5.982], [6.956, 3.012, 5.776], [6.589, 1.735, 8.437], [8.534, 3.008, 5.38], [9.867, 3.431, 6.187], [10.204, 1.912, 10.084], [7.211, 6.613, 14.432], [7.341, 9.453, 5.514], [6.72, 7.52, 23.293], [9.112, 9.269, 21.286], [3.912, 0.52, 23.24], [8.786, 3.896, 13.039], [6.391, 2.27, 21.482], [10.529, 0.516, 21.771], [6.719, 0.52, 23.293], [3.863, 9.271, 21.284], [9.393, 8.678, 15.98], [7.688, 9.018, 17.208], [0.854, 0.813, 16.045], [3.829, 2.125, 19.104], [0.751, 4.046, 17.703], [7.864, 9.269, 22.87], [2.081, 5.45, 18.195], [8.845, 2.323, 19.281], [5.278, 7.52, 21.766], [7.278, 5.018, 14.022], [3.684, 9.247, 19.134], [4.834, 1.85, 17.352], [5.042, 9.257, 17.463], [6.391, 5.769, 21.481], [3.862, 2.271, 21.284], [1.47, 0.517, 23.296], [3.862, 5.773, 21.284], [2.275, 9.274, 17.62], [9.16, 4.021, 23.245], [8.68, 5.684, 19.09], [2.616, 5.767, 22.871], [6.719, 4.021, 23.295], [1.14, 9.268, 21.483], [5.103, 7.553, 19.576], [7.865, 5.769, 22.871], [2.615, 2.268, 22.871], [2.6, 0.48, 19.438], [7.864, 2.269, 22.872], [1.47, 4.018, 23.299], [3.911, 4.02, 23.239], [7.403, 5.843, 17.511], [7.678, 3.858, 19.131], [9.112, 2.271, 21.287], [6.284, 7.44, 17.725], [7.275, 1.231, 16.13], [3.912, 7.52, 23.242], [10.528, 7.518, 21.771], [5.279, 4.021, 21.767], [10.062, 5.763, 17.633], [10.264, 3.967, 19.625], [4.625, 6.237, 17.405], [3.757, 5.905, 19.156], [1.14, 5.768, 21.484], [9.867, 2.352, 17.558], [1.041, 4.215, 15.741], [10.208, 7.573, 19.65], [1.139, 2.268, 21.486], [6.262, 0.389, 17.628], [4.559, 4.006, 19.501], [2.563, 7.58, 19.477], [1.472, 7.518, 23.296], [2.616, 9.266, 22.87], [10.528, 4.017, 21.772], [10.183, 9.374, 17.742], [9.161, 7.52, 23.246], [9.161, 0.518, 23.244], [7.686, 7.552, 19.336], [8.831, 9.216, 19.224], [5.279, 0.521, 21.768], [1.117, 0.459, 18.016], [6.39, 9.271, 21.48], [10.283, 0.551, 19.646], [9.112, 5.772, 21.286], [9.144, 10.136, 14.776], [7.757, 0.566, 18.992], [5.129, 0.494, 19.566], [7.001, 0.229, 13.532], [9.103, 2.889, 14.559], [1.039, 7.394, 18.161], [0.491, 5.958, 14.963], [6.053, 7.129, 15.417], [2.438, 7.158, 11.998], [2.755, 2.206, 15.078], [1.956, 6.511, 13.783], [0.691, 7.645, 16.022], [4.117, 4.206, 14.054], [2.131, 2.494, 17.985], [9.397, 1.418, 15.797], [0.164, 3.673, 12.192], [2.576, 4.791, 11.761], [6.043, 4.088, 16.39], [3.372, 8.044, 15.433]]}, "run_times": ["melt and quench of 2 cells with the learned potential PET-MAD, 64 runs (162 atoms): 1,989 to 7,762 s each on 4 vCPUs (AMD EPYC, Intel Xeon).", "r²SCAN relaxation, 128 runs (162 atoms): 109 to 644 s each on 16 vCPUs (AMD EPYC, Intel Xeon).", "HSE06 single point, 4 runs (162 atoms): 524 to 730 s each on 16 vCPUs (AMD EPYC)."]}